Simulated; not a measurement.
{"formula": "Y2MoSiO8", "space_group": "I-4", "property": "Seebeck coefficient against doping and temperature", "of": {"carriers": "electrons"}, "method": {"name": "Boltzmann equation at a constant relaxation time, on HSE06's bands with spin–orbit coupling, as our own script fitted them to its levels and r²SCAN's", "program": "The DFT code and BoltzTraP2 26.3.1", "known_error": "In our only tests with gaps over 1 eV in r²SCAN, on three oxides and TiCoSb, whose gaps reach 2.2 eV, it fell short of all 14 measured coefficients, typically by a third."}, "notes": ["BoltzTraP2 interpolated the bands from 179 k-points that symmetry leaves distinct, and misses further points near the edges by about 1 meV.", "Each mass is that of one parabolic band with as many electrons and the same conductivity or Seebeck coefficient.", "While one sign of carrier conducts, the coefficient depends on how the relaxation time changes with energy, and not on its length. The second set of values has scattering in proportion to the density of states, which in doped crystals missed measurements by more, nearly always falling short, and sometimes had the wrong sign.", "The highest power factor is sought among the dopings of 10¹⁷ to 10²¹ per cm³ that give the coefficient the carriers' own sign, and leave the Fermi level within 0.5 eV of the gap.", "Doping only moves the Fermi level in the static crystal's bands, which is crude at 10²¹ per cm³. Phonon drag and polarons are left out, and whether the crystal can be so doped or so heated isn't calculated.", "The remaining notes are on the crystal's structure and ground state.", "The gap in r²SCAN is typically 20 to 30% too narrow, by our tests."], "caution": "Some of these results are doubtful; see the notes after them.", "values": {"net_doping_per_cm3": [1e+18, 1e+19, 1e+20, 1e+21], "seebeck_coefficient_microvolt_per_K": {"300 K": [-679, -481, -283, -94], "600 K": [-743, -545, -347, -153], "900 K": [-781, -583, -385, -188]}, "seebeck_coefficient_with_scattering_by_density_of_states_microvolt_per_K": {"300 K": [-660, -461, -264, -68], "600 K": [-714, -515, -317, -118], "900 K": [-761, -563, -365, -172]}, "seebeck_coefficient_by_axis_microvolt_per_K": {"a": {"300 K": [-679, -480, -282, -93], "600 K": [-740, -542, -344, -148], "900 K": [-776, -578, -379, -182]}, "c": {"300 K": [-718, -521, -332, -212], "600 K": [-895, -697, -500, -303], "900 K": [-916, -718, -519, -316]}}, "conductivity_over_relaxation_time_1e18_per_ohm_m_s": {"300 K": [0.009, 0.09, 0.89, 7.8], "600 K": [0.0068, 0.068, 0.67, 5.9], "900 K": [0.0049, 0.049, 0.49, 4.3]}, "conductivity_over_relaxation_time_by_axis_1e18_per_ohm_m_s": {"a": {"300 K": [0.013, 0.13, 1.3, 12], "600 K": [0.01, 0.1, 0.99, 8.5], "900 K": [0.0071, 0.071, 0.7, 6.2]}, "c": {"300 K": [0.00021, 0.0021, 0.021, 0.24], "600 K": [0.00039, 0.0039, 0.04, 0.49], "900 K": [0.00056, 0.0057, 0.057, 0.62]}}, "fermi_level_above_the_conduction_band_bottom_eV": {"300 K": [-0.15, -0.09, -0.03, 0.06], "600 K": [-0.35, -0.23, -0.11, 0.03], "900 K": [-0.58, -0.4, -0.22, -0.02]}, "conductivity_mass_in_electron_masses": {"300 K": [3.1, 3.1, 3.2, 3.6], "600 K": [4.1, 4.1, 4.2, 4.8], "900 K": [5.7, 5.7, 5.8, 6.5]}, "seebeck_mass_in_electron_masses": {"300 K": [4.2, 4.2, 4.1, 3.3], "600 K": [3.5, 3.5, 3.4, 3.1], "900 K": [3.1, 3.1, 3.1, 2.9]}, "highest_power_factor_over_relaxation_time_1e10_W_per_m_K2_s": {"300 K": 9.4, "600 K": 14, "900 K": 15}, "doping_at_that_power_factor_per_cm3": {"300 K": 4e+20, "600 K": 7e+20, "900 K": 1e+21}, "seebeck_coefficient_at_that_power_factor_microvolt_per_K": {"300 K": -175, "600 K": -184, "900 K": -192}, "gap_of_these_bands_eV": 3.71}, "structure": {"cell": {"a": 5.032, "c": 11.001}, "sites": [["Y", "2a", 0, 0, 0], ["Y", "2c", 0, 0.5, 0.25], ["Mo", "2b", 0, 0, 0.5], ["Si", "2d", 0, 0.5, 0.75], ["O", "8g", 0.1493, 0.2674, 0.4195], ["O", "8g", 0.1564, 0.7283, 0.8323]], "relaxed_in": "r²SCAN", "starting_structure": "a guess, made by putting other elements into another crystal's structure, and relaxing or resizing it with learned potentials"}, "ground_state": {"method": "r²SCAN", "program": "dft", "energy_above_hull_meV_per_atom": 0, "magnetic_order": "none"}, "notes_on_the_results": {"notes": ["The bands are r²SCAN's, corrected by a fit to HSE06's own levels at 48 k-points. Near the edges the fit misses a point that is left out of it by about 1 meV, on average.", "The bands have a gap of 3.71 eV, against a gap of 2.65 eV in r²SCAN with spin–orbit coupling.", "Within 0.3 eV of their bottom, the conduction bands have minima at the zone-boundary point k = (0.5, 0.5, 0) (one valley), at the zone-boundary point k = (0, 0, 1) (one valley, 0.16 eV higher) and at the zone-boundary point k = (0, 0, 1) (one valley, 0.20 eV higher). Here k is in the reciprocal axes of the conventional cell. Valleys with a barrier of under 15 meV between them count as one.", "The values without an axis are for grains of all orientations side by side. It can conduct under 5% as well along c as it does at best, so the coefficient there is of little use."]}, "run_times": {"this_property": ["r²SCAN+SOC single point with band energies, 4 runs (12 atoms, 75 k-points): from 9 s (bands at 8 k-points) to 31 s (bands at 144 k-points) on 16 vCPUs (Intel Xeon), summing to 85 s.", "Gaussian-process model of a hybrid's correction to the bands, 3 runs: 1 to 2 s each on 4 vCPUs (AMD EPYC), summing to 5 s.", "HSE06+SOC single point with band energies, 2 runs (12 atoms, 32 k-points, light settings): 2.0 min (bands at 18 k-points) and 2.6 min (bands at 22 k-points) on 16 vCPUs (Intel Xeon).", "BoltzTraP2, band interpolation and Boltzmann transport (12 atoms, 16 bands, 179 irreducible k-points): 5 s on 4 vCPUs (AMD EPYC).", "BoltzTraP2, band interpolation and search for valleys (12 atoms, 16 bands, 179 irreducible k-points): 2 s on 4 vCPUs (AMD EPYC).", "Together these used 97 vCPU-minutes."]}}